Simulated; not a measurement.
{"formula": "BaSrMg10", "space_group": "Pmmm", "property": "electric field gradients and quadrupole couplings", "method": {"name": "r²SCAN", "program": "dft", "known_error": "In our tests on 74 crystals, 83 quadrupole couplings of various elements lay typically 10% from the measured ones, and within 25% four times in five, though small ones can be far off."}, "notes": ["The gradients are for atoms at rest. Vzz is the tensor's principal value of largest size. A coupling is the size of eQVzz/h, for the isotope's tabulated quadrupole moment Q (Stone, IAEA, INDC(NDS)-0833, 2021). A site's number counts its element's sites in the structure's order."], "caution": "Some of these results are doubtful; see the notes after them.", "values": {"sites": {"Ba": {"Vzz_1e21_V_per_m2": -0.76, "asymmetry": 0.4, "isotope": "137Ba", "quadrupole_coupling_size_MHz": 4.34, "highest_NQR_line_MHz": 2.23}, "Sr": {"Vzz_1e21_V_per_m2": 0.88, "asymmetry": 0.05, "isotope": "87Sr", "quadrupole_coupling_size_MHz": 6.46, "highest_NQR_line_MHz": 1.08}, "Mg1": {"Vzz_1e21_V_per_m2": 0.74, "asymmetry": 0.12, "Vzz_axis": "along b", "isotope": "25Mg", "quadrupole_coupling_size_MHz": 3.56, "highest_NQR_line_MHz": 1.07}, "Mg2": {"Vzz_1e21_V_per_m2": 0.54, "asymmetry": 0.15, "Vzz_axis": "along b", "isotope": "25Mg", "quadrupole_coupling_size_MHz": 2.6, "highest_NQR_line_MHz": 0.775}, "Mg3": {"Vzz_1e21_V_per_m2": -0.83, "asymmetry": 0.01, "Vzz_axis": "along a", "isotope": "25Mg", "quadrupole_coupling_size_MHz": 4.0, "highest_NQR_line_MHz": 1.2}, "Mg4": {"Vzz_1e21_V_per_m2": -0.96, "asymmetry": 0.04, "Vzz_axis": "along a", "isotope": "25Mg", "quadrupole_coupling_size_MHz": 4.63, "highest_NQR_line_MHz": 1.39}, "Mg5": {"Vzz_1e21_V_per_m2": 0.61, "asymmetry": 0.04, "Vzz_axis": "at 90° to its shortest bond (to Mg)", "isotope": "25Mg", "quadrupole_coupling_size_MHz": 2.91, "highest_NQR_line_MHz": 0.874}}}, "structure": {"cell": {"a": 5.029, "b": 6.264, "c": 10.884}, "sites": [["Ba", "1a", 0, 0, 0], ["Sr", "1g", 0, 0.5, 0.5], ["Mg", "1d", 0.5, 0, 0.5], ["Mg", "1f", 0.5, 0.5, 0], ["Mg", "2q", 0, 0, 0.3378], ["Mg", "2r", 0, 0.5, 0.1713], ["Mg", "4v", 0.5, 0.2512, 0.2529]], "relaxed_in": "r²SCAN", "starting_structure": "a calculated one from the Alexandria database"}, "ground_state": {"method": "r²SCAN", "program": "dft", "energy_above_hull_meV_per_atom": 19, "magnetic_order": "none"}, "notes_on_the_results": {"notes": ["At Mg2, a coarser mesh of k-points changes the gradient by 5%.", "At Ba and Sr, a coarser mesh of k-points may change the gradient by up to a quarter, or by 0.04 × 10²¹ V/m² where it is small."]}, "run_times": {"this_property": ["r²SCAN single point with electric field gradients, 2 runs (12 atoms): 9 s (252 k-points) and 15 s (550 k-points) on 16 vCPUs (AMD EPYC)."]}}